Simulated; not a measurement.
{"formula": "La4O2Se3", "space_group": "C2/m", "property": "orbital make-up of the electronic states", "method": {"name": "r²SCAN, with Löwdin's projections of the states", "program": "our DFT code", "known_error": "In our tests on 61 crystals, our DFT code and VASP agreed within 0.05 eV on a centre and 1 point on a share nine times in ten, but another choice of orbitals often changes a share by 10 to 60% of itself, and typically moves a centre by 0.1 eV, or by 0.3 for an early metal's d and 0.7 for a metal's p."}, "notes": ["Our DFT code projects the states on free atoms' orbitals, made orthogonal by Löwdin's method, and our own script averages over energy, so counts and shares are approximate.", "A shell's centre is the mean energy of the middle 80% of its filled states, over all its element's atoms, and its marks are the means around their 10% and 90% points. Its count includes its share of the bonds, so a formally empty shell has one too.", "What a shell has below the lowest energy that is counted, as in the 2s bands of N, O and F, is left out, so its count can be short.", "Energies are from the Fermi level, and states are counted down to −12 eV. A shell may have gaps between its marks, so its centre is a mean and needn't be a level. Weight in a distant band can pull a mark far out, and the centre too.", "Densities of states are of both spins, and are converged to about 5%, except beside narrow peaks and in dips. Those at the Fermi level are averaged over about 0.1 eV, so beside a steep edge they take in its tail.", "The rest of the states lies in shells that aren't named, such as most elements' outer s, or in no orbital, as between the atoms. Most metals' empty p shells aren't projected on, so their neighbours' counts and shares take in part of that weight.", "The d shell of La is wide enough to take in part of the neighbours' states, so its weight in the filled states and at the Fermi level can be too high.", "The f shell of La is empty in the free atom, so its count is mixed in from other states, and its weight in the filled states and at the Fermi level depends much on the projection.", "These states are calculated without spin–orbit coupling, which would split Se 4p."], "values": {"filled_shells": {"La 5d": {"electrons_per_atom": 1.6, "centre_eV": -3.98, "lower_mark_eV": -5.9, "upper_mark_eV": -0.3}, "La 4f": {"electrons_per_atom": 0.2, "centre_eV": -3.61, "lower_mark_eV": -5.6, "upper_mark_eV": -0.3}, "O 2p": {"electrons_per_atom": 4.7, "centre_eV": -5.42, "lower_mark_eV": -6.0, "upper_mark_eV": -4.3}, "Se 4p": {"electrons_per_atom": 4.5, "centre_eV": -4.18, "lower_mark_eV": -5.3, "upper_mark_eV": -3.2}}, "states_at_the_fermi_level_per_eV_per_atom": 0.36, "mean_states_per_eV_per_atom_in_ranges_from_the_fermi_level": {"−1.5 to 0 eV": 0.15, "−0.3 to 0 eV": 0.27, "0 to 0.3 eV": 0.44, "0 to 1.5 eV": 1.36}, "shares_at_the_fermi_level_percent": {"La 5d": 72, "La 4f": 15, "Se 4p": 4, "O 2p": 3, "the rest": 6}, "states_at_the_fermi_level_per_eV_per_atom_of_its_element": {"La 5d": 0.59, "La 4f": 0.13, "O 2p": 0.045, "Se 4p": 0.042}}, "structure": {"cell": {"a": 13.44, "b": 4.111, "c": 9.272, "beta": 122.49}, "sites": [["La", "4i", 0.107, 0, 0.3967], ["La", "4i", 0.3152, 0, 0.8914], ["O", "4i", 0.3101, 0, 0.6294], ["Se", "2a", 0, 0, 0], ["Se", "4i", 0.3855, 0, 0.2806]], "relaxed_in": "r²SCAN", "starting_structure": "a calculated one from the Alexandria database"}, "ground_state": {"method": "r²SCAN", "program": "our DFT code", "energy_above_hull_meV_per_atom": 85, "magnetic_order": "none"}, "notes_on_the_results": {"notes": ["Within 1.5 eV of the Fermi level the density of states, per eV and atom and averaged over about 0.1 eV, is highest (6.96) at the upper end of that range. Unaveraged, it is under 0.002, as in a gap or a very light band, from about −2.98 to −1.13 eV."]}, "run_times": {"this_property": ["Our DFT code, r²SCAN single point with density of states (9 atoms, 10×10×10 k-mesh, 18×18×18 k-mesh for the density of states): 3.2 min on 16 vCPUs (Intel Xeon)."]}}